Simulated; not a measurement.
{"material": "amorphous Nb₀.₉Si₀.₁O₂.₄₅ on 4H-SiC", "family": "amorphous insulators on GaN and silicon carbide", "design": {"channel": "4H-SiC", "host": "Nb", "guest": "Si", "share": 0.1, "nitrogen": 0}, "what": "one cell of amorphous Nb₀.₉Si₀.₁O₂.₄₅", "formula": "Nb26O71Si3", "method": "Quenched from the melt with the learned potential PET-MAD, which also gave the vibrations, and relaxed with its cell in r²SCAN (our DFT code). The gap with vibrations is from one snapshot, so its difference from the gap at rest is noisy. A gap is at Γ. It passes over one filled level for every 20 anions, and up to as many empty ones that are spread over fewer than ten atoms. Our DFT code is version 0.2.0, and VASP is version 6.6.1, in our patched build r10. PET-MAD gives forces in two ways, as the gradient of its energy and by a quicker direct prediction, which needn't agree with it. This cell was quenched with the gradient, and the glasses in the method's own check against measurements with the direct forces. The optical permittivity is from r²SCAN in VASP.", "check_against_measurements": {"summary": "Barriers for holes were compared with 18 photoemission values from three groups, mostly of simple oxides on GaN. A change of insulator within one group's values was 0.63 eV off, against 1.03 eV for predicting no change, but among the metal oxides alone it was hardly better than predicting no change. Barriers for electrons failed the same check (1.6 eV off, no better than no change), and oxynitrides, the interface's own dipole and the other properties are unchecked.", "properties": {"barrier for holes": {"bar": "missed, with an error in a change of 0.63 eV, where 0.5 was allowed and predicting no change gives 1.03", "least_change_taken_as_resolved": "0.65 eV"}}, "failed": {"barrier for electrons": "an error in a change of 1.63 eV, against a bar of 0.50 and 1.60 for predicting no change"}}, "known_limit": "Against 12 measured cases on GaN and SiC, ten of this method's conduction edges were within about 0.8 eV, as often high as low. MgO's was about 3 eV too low, and that of an oxide of Al and Ti 1.5 eV too high. So a change in the barrier for electrons between insulators was no better than predicting none.", "caveats": ["By our own rule, a cell is partly crystallised if its cations' strongest Bragg peak is over half a perfect crystal's. Glassy ones have 0.15 to 0.4 of it, and some lie between.", "The hybrid's gaps of these glasses can miss those of real films by about 2 eV either way. Silica's is 9.9 eV against a measured 8.9 (Afanas'ev and Stesmans, 2000), and MgO's barriers on GaN are 2.3 eV for holes and 0.1 for electrons, against a measured 1.2 and 2.8 (Supardan and colleagues, 2019)."], "quench_ps": 13.8, "partly_crystallised": false, "density_g_cm3": 3.541, "optical_permittivity_zz": 3.917, "gap_ev": {"r2scan": 3.516, "hse06": 4.541, "dielectric_dependent_pbe0": 5.354, "dielectric_dependent_pbe0_with_vibrations": 4.942}, "cations": {"Nb": {"anions_around": 5.231, "median_bond_angstrom": 1.93}, "Si": {"anions_around": 4.0, "median_bond_angstrom": 1.62}}, "largest_force_left_ev_angstrom": 0.04, "structure_from_learned_potential": {"lattice_angstrom": [[12.011, 0.0, 0.0], [0.0, 12.011, 0.0], [0.0, 0.0, 12.011]], "sites_fractional": [["O", 0.4085, 0.154, 0.709], ["O", 0.0519, 0.6315, 0.8699], ["O", 0.463, 0.9774, 0.5756], ["Nb", 0.7851, 0.4404, 0.0176], ["Nb", 0.5323, 0.2449, 0.3803], ["O", 0.9315, 0.6074, 0.6817], ["O", 0.4564, 0.8656, 0.3235], ["Nb", 0.7896, 0.5174, 0.6852], ["O", 0.1289, 0.9742, 0.9588], ["O", 0.3051, 0.8722, 0.8536], ["Nb", 0.8149, 0.1384, 0.0055], ["O", 0.0527, 0.6571, 0.3452], ["O", 0.2081, 0.2022, 0.2978], ["Nb", 0.1215, 0.0837, 0.3655], ["O", 0.0512, 0.0964, 0.5151], ["O", 0.8073, 0.3888, 0.5981], ["O", 0.8124, 0.3314, 0.383], ["O", 0.9071, 0.018, 0.0617], ["O", 0.4539, 0.763, 0.707], ["O", 0.6766, 0.1187, 0.0643], ["Nb", 0.364, 0.4929, 0.4161], ["Nb", 0.3665, 0.7302, 0.8336], ["O", 0.9349, 0.2271, 0.7429], ["O", 0.2813, 0.2404, 0.5561], ["O", 0.0905, 0.0252, 0.2157], ["O", 0.7962, 0.4869, 0.8296], ["O", 0.6522, 0.5397, 0.0124], ["O", 0.627, 0.5198, 0.6809], ["Nb", 0.0602, 0.0624, 0.0648], ["O", 0.8103, 0.8202, 0.8392], ["Si", 0.7745, 0.2934, 0.5068], ["O", 0.2373, 0.5169, 0.9887], ["Nb", 0.0774, 0.5216, 0.968], ["O", 0.4491, 0.1454, 0.4487], ["Nb", 0.1674, 0.9477, 0.7972], ["Nb", 0.2287, 0.3769, 0.617], ["Nb", 0.1203, 0.5397, 0.2644], ["O", 0.6019, 0.9374, 0.7726], ["O", 0.4383, 0.6289, 0.4], ["Nb", 0.3374, 0.0903, 0.574], ["O", 0.4093, 0.4737, 0.5692], ["O", 0.2524, 0.047, 0.4438], ["Si", 0.2528, 0.2327, 0.1744], ["Nb", 0.0751, 0.2359, 0.8282], ["Nb", 0.5218, 0.6099, 0.0626], ["Nb", 0.9517, 0.1159, 0.6334], ["O", 0.762, 0.6277, 0.5486], ["O", 0.2528, 0.9943, 0.6665], ["O", 0.8934, 0.2132, 0.1419], ["O", 0.8854, 0.983, 0.6689], ["O", 0.8314, 0.1788, 0.5446], ["O", 0.5716, 0.771, 0.5105], ["O", 0.5513, 0.678, 0.1941], ["O", 0.0284, 0.4124, 0.2665], ["O", 0.0936, 0.5877, 0.1256], ["O", 0.9951, 0.1734, 0.9506], ["O", 0.3651, 0.3396, 0.9655], ["Nb", 0.7423, 0.7646, 0.4948], ["Nb", 0.5312, 0.7477, 0.3451], ["O", 0.0772, 0.3855, 0.8917], ["O", 0.4439, 0.7148, 0.9798], ["Si", 0.3177, 0.4284, 0.0495], ["O", 0.1444, 0.5245, 0.6587], ["O", 0.4461, 0.5671, 0.8254], ["O", 0.6976, 0.7643, 0.3461], ["O", 0.3788, 0.1895, 0.1602], ["O", 0.8936, 0.8157, 0.4716], ["O", 0.4663, 0.1441, 0.9457], ["O", 0.2299, 0.1991, 0.8461], ["O", 0.5813, 0.184, 0.2513], ["O", 0.7132, 0.8737, 0.6128], ["O", 0.3266, 0.379, 0.739], ["O", 0.0729, 0.0744, 0.7552], ["O", 0.4233, 0.4982, 0.1017], ["O", 0.9266, 0.5035, 0.0168], ["O", 0.2432, 0.6673, 0.7815], ["O", 0.4457, 0.3776, 0.3503], ["O", 0.9941, 0.1956, 0.3385], ["Nb", 0.0812, 0.6508, 0.7076], ["Nb", 0.5452, 0.872, 0.6417], ["O", 0.0969, 0.9088, 0.3893], ["O", 0.6399, 0.2805, 0.4922], ["O", 0.0886, 0.8288, 0.7593], ["O", 0.2712, 0.553, 0.2884], ["Nb", 0.0413, 0.7824, 0.4419], ["O", 0.4916, 0.9785, 0.1177], ["Nb", 0.4836, 0.4644, 0.7225], ["Nb", 0.7667, 0.938, 0.7726], ["O", 0.5217, 0.3357, 0.7969], ["Nb", 0.3919, 0.235, 0.8426], ["O", 0.1125, 0.7361, 0.5686], ["O", 0.7956, 0.4073, 0.1641], ["O", 0.789, 0.0642, 0.8677], ["O", 0.2505, 0.3697, 0.1534], ["Nb", 0.5127, 0.1169, 0.1013], ["O", 0.785, 0.2964, 0.9627], ["O", 0.1677, 0.1821, 0.0836], ["O", 0.2193, 0.4472, 0.4646], ["Nb", 0.9134, 0.3013, 0.2645], ["O", 0.1093, 0.3061, 0.6751]]}, "structure_after_r2scan": {"lattice_angstrom": [[11.954, 0.123, -0.443], [0.123, 12.09, 0.051], [-0.443, 0.051, 11.815]], "sites_fractional": [["O", 0.4184, 0.1614, 0.7153], ["O", 0.053, 0.6368, 0.8724], ["O", 0.4442, 0.9645, 0.5888], ["Nb", 0.7872, 0.4408, 0.0034], ["Nb", 0.5143, 0.2267, 0.3651], ["O", 0.9267, 0.6102, 0.676], ["O", 0.4138, 0.8196, 0.2952], ["Nb", 0.7791, 0.5206, 0.6755], ["O", 0.1418, 0.9708, 0.9577], ["O", 0.3136, 0.8758, 0.8395], ["Nb", 0.8182, 0.1397, 0.0038], ["O", 0.0492, 0.6607, 0.3433], ["O", 0.2061, 0.2053, 0.302], ["Nb", 0.1137, 0.089, 0.364], ["O", 0.0389, 0.0848, 0.518], ["O", 0.7925, 0.394, 0.5884], ["O", 0.8079, 0.3365, 0.3763], ["O", 0.9219, 0.0226, 0.0506], ["O", 0.4579, 0.7407, 0.7058], ["O", 0.6836, 0.1112, 0.0618], ["Nb", 0.3678, 0.4911, 0.4155], ["Nb", 0.3697, 0.7317, 0.8339], ["O", 0.9349, 0.2398, 0.7315], ["O", 0.2885, 0.2531, 0.5504], ["O", 0.0939, 0.032, 0.2136], ["O", 0.8016, 0.487, 0.8225], ["O", 0.6542, 0.5383, 0.9977], ["O", 0.6167, 0.5193, 0.6832], ["Nb", 0.077, 0.0671, 0.0557], ["O", 0.8279, 0.8305, 0.8482], ["Si", 0.7609, 0.2978, 0.4949], ["O", 0.2399, 0.5154, 0.9943], ["Nb", 0.0786, 0.5247, 0.9724], ["O", 0.4554, 0.1298, 0.4562], ["Nb", 0.1683, 0.9534, 0.7952], ["Nb", 0.2279, 0.384, 0.6078], ["Nb", 0.1236, 0.538, 0.2841], ["O", 0.6029, 0.9159, 0.778], ["O", 0.4768, 0.5965, 0.3948], ["Nb", 0.3403, 0.0973, 0.5811], ["O", 0.3921, 0.4813, 0.5785], ["O", 0.2465, 0.0523, 0.4511], ["Si", 0.2687, 0.2295, 0.1887], ["Nb", 0.0713, 0.2477, 0.8199], ["Nb", 0.5221, 0.6015, 0.0496], ["Nb", 0.9433, 0.1121, 0.6283], ["O", 0.7449, 0.635, 0.5438], ["O", 0.247, 0.0176, 0.6719], ["O", 0.8943, 0.2153, 0.1413], ["O", 0.8752, 0.9836, 0.6637], ["O", 0.8188, 0.1826, 0.5383], ["O", 0.5592, 0.7777, 0.4981], ["O", 0.5664, 0.6643, 0.1841], ["O", 0.0259, 0.4141, 0.2727], ["O", 0.0987, 0.5745, 0.1355], ["O", 0.0095, 0.1833, 0.9532], ["O", 0.3705, 0.339, 0.9753], ["Nb", 0.7355, 0.7753, 0.4905], ["Nb", 0.5245, 0.7328, 0.3301], ["O", 0.0774, 0.3906, 0.8888], ["O", 0.4387, 0.7236, 0.9879], ["Si", 0.3241, 0.4266, 0.0594], ["O", 0.1403, 0.5281, 0.6565], ["O", 0.4552, 0.5637, 0.8544], ["O", 0.6842, 0.7852, 0.3395], ["O", 0.4031, 0.1934, 0.2044], ["O", 0.8878, 0.8152, 0.4698], ["O", 0.4587, 0.1402, 0.9627], ["O", 0.233, 0.2003, 0.8437], ["O", 0.6059, 0.163, 0.2637], ["O", 0.7043, 0.8736, 0.613], ["O", 0.3268, 0.3818, 0.7438], ["O", 0.0645, 0.0801, 0.7585], ["O", 0.4336, 0.4941, 0.1105], ["O", 0.9301, 0.4993, 0.0154], ["O", 0.243, 0.6674, 0.7865], ["O", 0.4264, 0.3654, 0.3547], ["O", 0.9945, 0.2022, 0.346], ["Nb", 0.0765, 0.6526, 0.706], ["Nb", 0.5374, 0.8561, 0.6415], ["O", 0.0872, 0.9141, 0.3866], ["O", 0.6262, 0.2871, 0.471], ["O", 0.0901, 0.8357, 0.753], ["O", 0.2777, 0.5683, 0.2927], ["Nb", 0.0353, 0.7879, 0.4371], ["O", 0.5084, 0.9727, 0.1364], ["Nb", 0.4799, 0.4657, 0.739], ["Nb", 0.7657, 0.9395, 0.7737], ["O", 0.5257, 0.3397, 0.8127], ["Nb", 0.3872, 0.2364, 0.8513], ["O", 0.1111, 0.738, 0.5674], ["O", 0.797, 0.408, 0.1553], ["O", 0.7865, 0.0728, 0.8586], ["O", 0.2609, 0.3643, 0.1599], ["Nb", 0.5296, 0.1088, 0.1148], ["O", 0.7849, 0.2957, 0.9537], ["O", 0.2035, 0.1657, 0.085], ["O", 0.2077, 0.4569, 0.4484], ["Nb", 0.9086, 0.3107, 0.2625], ["O", 0.1152, 0.3097, 0.6675]]}, "run_times": ["r²SCAN and HSE06 on the channel's crystal in our DFT code (8 atoms): 8 s on 16 vCPUs (Intel Xeon).", "melt and quench of the insulator on the channel with PET-MAD, 10 runs (273 atoms): 707 to 6,303 s each on 16 vCPUs (AMD EPYC, Intel Xeon).", "r²SCAN relaxation of the stack in our DFT code, 10 runs (369 atoms): 244 to 943 s each on 16 vCPUs (AMD EPYC, Intel Xeon).", "melt, quench and vibrations of the glass with PET-MAD, on its energy's gradient, 6 runs (100 atoms): 3,051 to 4,441 s each on 4 vCPUs (AMD EPYC).", "r²SCAN relaxation of the glass in our DFT code, 6 runs (100 atoms): 142 to 610 s each on 16 vCPUs (AMD EPYC, Intel Xeon).", "levels of the glass in our DFT code, once with HSE06 and twice with dielectric-dependent PBE0, 6 runs (100 atoms): 265 to 625 s each on 16 vCPUs (AMD EPYC, Intel Xeon)."]}